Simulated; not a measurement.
{"property": "capture of carriers at a defect's level", "host": "α-Al₂O₃", "formula": "Al2O3", "space_group": "R-3c", "defect": "C on a site of O next to F on a site of O", "symbol": "C_O–F_O", "level": "(+3/+2)", "series": ["Capture at the levels of C_O–F_O in α-Al₂O₃", "Capture at the (+3/+2) level of C_O in α-Al₂O₃, alone and with a neighbouring defect", "Capture at the (+3/+2) level of F_O in α-Al₂O₃, alone and with a neighbouring defect"], "method": "Every value is calculated by DFT, and not measured, in our plane-wave PAW DFT code. Each is under its method's name: the screened hybrid HSE06; DD-r²SCAN, which is r²SCAN with a share of 1/ε∞ = 0.322 of unscreened exact exchange; the middle-range hybrid HISS; or plain r²SCAN, whose gap is too narrow. The cell has 190 sites, on r²SCAN's lattice, with one mean-value k-point and smooth cutoffs centred on 510 eV (HSE06 and HISS) and 570 eV (DD-r²SCAN and r²SCAN). Each charge's start came from a search of many sites, shapes and spins in r²SCAN and HSE06, on an earlier build. HSE06 relaxed those starts. To find two states that a downhill path joins, one charge's structure is then given the other charge and relaxed. Each method relaxed both states at those spins, and followed each along the line through the minima, with closed shells kept unpolarised. Lower electronic states were searched for at both minima's structures, and not at the other points. The points take a looser SCF tolerance than the default, which moved a test's energy by under 0.2 meV. Where the carrier leaves its orbital on the defect, the difference of the two curves is extended as a straight line. Levels have Kumagai and Oba's correction (Phys. Rev. B 89, 195205), and count from that method's own band edges. The ions beyond the cell are added, as a second vibration that a point charge displaces, to the relaxation energies, Huang–Rhys factors, light, barriers and cross-sections. Cross-sections follow Alkauskas, Yan and Van de Walle (Phys. Rev. B 90, 075202), on each method's anharmonic curves. All take HSE06's electron–phonon coupling with the bands within 26 meV of the edge, uncorrected for the cell's charge, and a point charge's Sommerfeld factor at HSE06's harmonic mean mass. That analysis is by our own code. There is no spin–orbit coupling, dispersion term, vibrational entropy or narrowing of the gap by vibrations.", "lab_check": {"result": "This kind missed most of the marks that were set before it was compared with measurements. Only its levels passed. The figures are HSE06's, mostly for Si, Ge and GaN, and no gate oxide or silicon nitride was checked.", "levels": "Passed in HSE06 and DD-r²SCAN, and missed in the other two. 55 of 57 were found, and missed by 0.13 eV on average (10% of the gap), and by up to 0.67. DD-r²SCAN's missed by 0.13, HISS's by 0.18 and r²SCAN's by 0.28. Differences within a host missed by 0.14 eV, which is 90% of their mean size, though those over 0.2 eV had the right sign in 93% of pairs. The only three in oxides (Ga₂O₃ and ZnO) were all about 0.4 eV too shallow (34 to 71% of their depth). HSE06's gaps of GaN and AlN are 8% too narrow, and the other hybrids' 5 to 16% too wide. Oxides' gaps may be further off.", "relaxation_energies": "Missed. 20 were too large by 0.17 eV on average (53% of the measured mean), as an offset and not a factor, and the other hybrids' were larger still. In GaN about 0.07 eV of that comes from how the measured ones are defined. Changes within a host were good to 28%, and those over 0.1 eV had the right sign in 96% of pairs. Ten phonon energies were 37% too low, largely as they leave out the ions beyond the cell.", "light": "Missed. All 16 energies were too low, by 0.45 eV on average (17%; DD-r²SCAN's missed by 12% and HISS's by 11%) and by up to 1.3 in ZnO, though changes over 0.2 eV within a host all had the right sign. Ten widths in GaN were within 11% on average, but their order was unreliable.", "cross_sections": "Missed badly. 30 of 44 got a value. The 16 that release under three times their relaxation energy were off by a median factor of 10, and by up to 10⁵. The other 14 were off by a median factor of about 6,000, and by up to 10¹⁰ or more, nearly all too low, as were all 7 at attractive centres.", "barriers": "Missed. The cross-sections' own had a value for only 11, which missed by 0.02 eV on average, or as much as their size. Of the 16 classical barriers on the curves, 8 were under 0.1 eV, and the rest were 0.12 to 2.3 eV. So a high barrier or a small cross-section here doesn't show that the real capture is slow."}, "known_error": "A random sample, of 69 levels of 25 defects, was repeated in HSE06 in a cell about twice as large, at one k-point. In gaps over 2 eV the levels moved by 0.3% of the gap on average, the relaxation energies by 1.5% of their mean and the barriers by 5% of theirs. In narrower gaps those were 1.3%, 7% and 27%, the last mostly in a few cases. Cross-sections typically moved under twofold, but at worst by over 10⁵ (in Ge). By the later, fuller set of those repeats, about one in nine distances between the minima, and one in seven Huang–Rhys factors, moved by 10% or more. Searching 26 crossings in all coordinates changed their barriers by about 20% of their mean, and lowered 5 by over 0.1 eV. In a small cell, VASP's HSE06 repeated 172 sums of the two relaxation energies to 0.3% of their mean in the wider gaps, and to 0.5% in the narrower. In one more it ended in another electronic state, and was 55% higher. A barrier that rests on an extended curve is rough. Searching 61 defects again, with three times the random moves, found a lower state at 7 of their 183 stable charges (4%).", "definitions": "Q is the mass-weighted distance along the straight line from the higher charge's minimum (x = 0) to the lower's (x = 1). A charge's relaxation energy is its energy at the other's structure above its own minimum. Its phonon energy is from the cell's curvature along Q about that minimum, and its Huang–Rhys factor counts the phonons in its relaxation. A barrier on the curves is the least classical energy at which the two states meet, with the carrier at its band's edge. Tunnelling or a crossing off the line can make a real activation energy far lower, and a repulsive centre's field adds to it. Marcus's is (released − λ)²/4λ, for the mean relaxation energy λ, where the two are within twofold. A capture is inverted if it releases more than the final charge's relaxation energy. Light's energies are vertical ones, between the level and that band's edge. They're given where they lie in the gap and both charges keep the carrier on the defect, and don't show that it glows. A width is at half height, for a Gaussian. It takes one vibration along the line for all those in the cell, and so is narrower than they would give wherever soft and stiff ones both take part. A cross-section is for direct capture by many phonons alone, into one final structure, and is the coefficient over √(3kT/m), with the density-of-states mass. It leaves out capture through excited or hydrogen-like states, other vibrations, Auger capture and light, so a real one can be far larger. The carrier is taken to be in its band, though many oxides trap holes by themselves. A host's atom between the sites, with an empty site beside it, has sometimes just swung aside by about 1 Å, with its bonds whole. A small v is a vacancy.", "notes_with_values_in_HSE06_unless_they_name_another_method": ["Some of these results are doubtful; see the notes after them."], "band_gap_eV": {"HSE06": 8.11, "DD-r²SCAN": 10.15, "HISS": 9.45, "r²SCAN": 7.15}, "level_above_valence_band_eV": {"HSE06": 2.55, "DD-r²SCAN": 3.42, "HISS": 3.12, "r²SCAN": 1.55}, "distance_between_the_minima_u½Å": {"HSE06": 3.45, "DD-r²SCAN": 3.45, "HISS": 3.49, "r²SCAN": 3.33}, "longest_move_of_an_atom_Å": {"HSE06": 0.53, "DD-r²SCAN": 0.53, "HISS": 0.53, "r²SCAN": 0.53}, "part_of_each_relaxation_energy_from_ions_beyond_the_cell_eV": 0.39, "states": [{"charge": 3, "net_spin_μB": 0, "structure_in_HSE06": "One C lies between the sites, with 2 O at 1.51 to 1.55 Å and 3 Al at 2.02 to 2.19 Å. One F lies on a 4-fold site of O, with 4 Al at 1.87 to 2.15 Å. A 4-fold site of O is empty, 1.05 Å from the C and 3.07 Å from the F. Those two atoms are 2.58 Å apart. Of the host's other atoms, these have drawn apart: Al–O from 1.97 to 2.69 Å.", "relaxation_energy_eV": {"HSE06": 2.34, "DD-r²SCAN": 2.45, "HISS": 2.5, "r²SCAN": 2.08}, "phonon_energy_meV": {"HSE06": 70, "DD-r²SCAN": 70, "HISS": 73, "r²SCAN": 64}, "Huang_Rhys_factor": {"HSE06": 32.0, "DD-r²SCAN": 33.0, "HISS": 32.0, "r²SCAN": 30.0}}, {"charge": 2, "net_spin_μB": 1, "structure_in_HSE06": "One C lies 0.58 Å from a 4-fold site of O, with 1 O at 1.55 Å and 3 Al at 1.94 to 2.05 Å. One F lies on a 4-fold site of O, with 4 Al at 1.88 to 2.22 Å. Those two atoms are 2.73 Å apart. Of the host's other atoms, these have drawn apart: Al–O from 1.97 to 2.80 Å.", "relaxation_energy_eV": {"HSE06": 4.31, "DD-r²SCAN": 4.66, "HISS": 4.73, "r²SCAN": 4.19}, "phonon_energy_meV": {"HSE06": 53, "DD-r²SCAN": 54, "HISS": 54, "r²SCAN": 53}, "Huang_Rhys_factor": {"HSE06": 78.0, "DD-r²SCAN": 82.0, "HISS": 83.0, "r²SCAN": 76.0}}], "electron_capture": {"reaction": "C_O–F_O(+3) + e⁻ → C_O–F_O(+2)", "centre": "attractive", "energy_released_eV": {"HSE06": 5.56, "DD-r²SCAN": 6.73, "HISS": 6.32, "r²SCAN": 5.6}, "barrier_rests_on_an_extended_curve_in": "HSE06, DD-r²SCAN, HISS and r²SCAN", "barrier_on_the_curves_eV": {"HSE06": "0.1 to 0.3, by where the extension begins", "DD-r²SCAN": "0.4 to 0.6, by where the extension begins", "HISS": "0.2 to 0.5, by where the extension begins"}, "Marcus's_barrier_eV": {"HSE06": 0.38, "DD-r²SCAN": 0.71, "HISS": 0.51}, "emitted_light_eV": {"HSE06": 1.25, "DD-r²SCAN": 2.07, "HISS": 1.59, "r²SCAN": 1.41}, "its_width_at_0_K_eV": {"DD-r²SCAN": 0.97, "r²SCAN": 0.97}, "absorbed_light_that_frees_the_carrier_eV": {"HSE06": 7.91, "DD-r²SCAN": 9.18, "HISS": 8.82}, "doubts_on_the_cross_section": "An attractive centre often captures much faster through its hydrogen-like states.", "direct_multiphonon_cross_section_at_300_K_cm²": {"r²SCAN": 9.1e-17}, "in_HSE06": {"coupling_eV_per_u½Å": 0.0062, "coupling_taken_at": "C_O–F_O(+2)", "Sommerfeld_factor_at_300_K": 30.0}}, "hole_capture": {"reaction": "C_O–F_O(+2) + h⁺ → C_O–F_O(+3)", "centre": "repulsive", "energy_released_eV": {"HSE06": 2.55, "DD-r²SCAN": 3.42, "HISS": 3.12, "r²SCAN": 1.55}, "barrier_on_the_curves_eV": {"HSE06": 0.01, "r²SCAN": 0.07}, "Marcus's_barrier_eV": {"HSE06": 0.05, "DD-r²SCAN": 0.0, "HISS": 0.02}, "emitted_light_eV": {"HSE06": 0.21, "DD-r²SCAN": 0.97, "HISS": 0.63}, "its_width_at_0_K_eV": {"DD-r²SCAN": 0.65}, "absorbed_light_that_frees_the_carrier_eV": {"HSE06": 6.86, "DD-r²SCAN": 8.08, "HISS": 7.85, "r²SCAN": 5.74}, "doubts_on_the_cross_section": "The coupling was taken at a minimum beyond the stretch over which the curves follow one orbital, so it may be another orbital's. A point charge overstates the repulsion of so heavy or weakly screened a carrier.", "direct_multiphonon_cross_section_at_300_K_cm²": {"HSE06": 3e-21, "DD-r²SCAN": 3.7e-23, "HISS": 4.9e-22, "r²SCAN": 5.8e-22}, "its_range_among_the_hybrids_in_decades": 1.9, "in_HSE06": {"coupling_eV_per_u½Å": 0.0047, "coupling_taken_at": "C_O–F_O(+3)", "Sommerfeld_factor_at_300_K": 5.9e-06, "coefficient_at_300_K_cm³_per_s": 2.4e-14, "cross_section_cm²": {"150 K": 7.9e-23, "450 K": 1.6e-20}, "its_activation_energy_near_300_K_eV": 0.12}}, "agreement_between_methods": {"the_level_lies": {"in the gap's lower half": "HSE06, DD-r²SCAN, HISS and r²SCAN"}, "the_electron's_capture_is": {"inverted": "HSE06, DD-r²SCAN, HISS and r²SCAN"}, "the_hole's_capture_is": {"inverted": "HSE06, DD-r²SCAN and HISS", "not inverted": "r²SCAN"}, "range_of_λ_among_the_hybrids_as_percent_of_its_mean": 8}, "atoms_in_HSE06": {"orbital_that_takes_the_carrier": "By Löwdin's projections at x = 0.4 and one k-point, which can make like atoms differ, it has 55% on C1 (mostly p) and 19% on O2 (mostly p), and 1% on the half of the atoms that is furthest from the defect.", "bonds_and_near_distances_that_change_most_Å_from_+3_to_+2": ["O2–C1 1.552 → 2.484", "Al9–O2 2.491 → 2.020", "Al4–C1 2.190 → 2.023", "O3–Al4 2.044 → 2.154", "O5–Al10 2.061 → 1.960", "Al8–O4 1.870 → 1.962"], "columns": "atom | place at x = 0, in Å from the defect's middle | move to x = 1, in Å | moments at x = 0 and 1, in μB | Bader charges likewise", "nearest_atoms": ["C1 | -0.15 -0.59 -0.56 | -0.10 -0.36 0.38 | 0.00 0.55 | -0.51 -1.11", "F1 | 0.12 1.83 0.32 | -0.02 -0.10 -0.05 | 0.00 0.01 | -0.95 -0.95", "O1 | -1.24 -0.98 -1.52 | 0.05 -0.01 0.13 | 0.00 0.05 | -1.45 -1.43", "O2 | 0.71 0.19 -1.60 | 0.32 0.01 -0.38 | 0.00 0.06 | -1.44 -1.70", "Al1 | -0.79 3.12 -0.68 | 0.02 -0.02 0.00 | 0.00 0.00 | 2.60 2.60", "Al2 | -0.82 0.30 1.13 | -0.04 -0.03 0.08 | 0.00 0.03 | 2.56 2.56", "Al3 | 1.80 -1.21 -0.64 | -0.07 0.08 -0.05 | 0.00 0.05 | 2.56 2.56", "Al4 | -0.57 -2.66 -1.11 | 0.03 -0.05 0.00 | 0.00 0.04 | 2.57 2.57", "Al5 | -0.77 -2.61 1.68 | -0.02 0.05 -0.07 | 0.00 0.05 | 2.58 2.58", "Al6 | 1.77 1.62 1.68 | -0.02 -0.01 -0.05 | 0.00 0.00 | 2.59 2.59", "Al7 | 1.76 1.69 -1.06 | 0.03 -0.04 -0.10 | 0.00 0.01 | 2.59 2.59", "O3 | -2.06 -2.48 0.27 | -0.10 -0.06 0.02 | 0.00 0.06 | -1.71 -1.70", "Al8 | -0.74 0.34 -2.85 | 0.11 -0.03 0.08 | 0.00 0.01 | 2.59 2.59", "Al9 | 1.72 -1.25 -3.36 | -0.01 0.10 0.05 | 0.00 0.00 | 2.58 2.59", "O4 | -2.17 0.21 -4.05 | 0.03 0.00 0.04 | 0.00 0.00 | -1.72 -1.72", "O5 | 2.55 0.23 -4.05 | 0.07 0.01 -0.07 | 0.00 0.00 | -1.72 -1.72", "Al10 | 4.07 0.24 -5.44 | -0.01 0.01 0.00 | 0.00 0.00 | 2.59 2.59"]}, "curves_in_HSE06": {"columns": "x | Q in u½Å | the cell's energy in eV above its own minimum, of C_O–F_O(+3) | of C_O–F_O(+2). Brackets mark a point that the curve leaves out, as one charge's electrons are changing their state there or before it, and a dash one that wasn't obtained.", "points": ["-0.43 | -1.48 | 2.680 | –", "-0.35 | -1.20 | 1.460 | –", "-0.25 | -0.87 | 0.625 | –", "-0.20 | -0.67 | 0.335 | (5.023)", "0.00 | 0.00 | 0.000 | (3.919)", "0.20 | 0.69 | 0.174 | 2.589", "0.40 | 1.38 | 0.524 | 1.431", "0.60 | 2.07 | 0.939 | 0.625", "0.80 | 2.76 | 1.405 | 0.155", "1.00 | 3.45 | 1.947 | 0.000", "1.19 | 4.10 | 2.574 | 0.143", "1.39 | 4.79 | 3.398 | 0.610", "1.58 | 5.46 | 4.442 | 1.418", "1.78 | 6.12 | 5.806 | 2.629"]}, "host_crystal": {"primitive_cell_Å": ["-4.7596 0.0000 0.0000", "2.3798 -4.1219 0.0000", "-2.3798 1.3740 4.3321"], "supercell_matrix": [[-2, -3, -1], [0, 2, -1], [3, 0, -1]], "nearest_image_Å": 12.7, "means_over_directions_in_r²SCAN": {"optical_permittivity": 3.1, "static_permittivity": 10.1, "mean_longitudinal_optical_phonon_meV": 108}, "masses_of_one_band_and_valley_in_HSE06": {"electron": {"density_of_states": 0.38, "harmonic_mean": 0.38}, "hole": {"density_of_states": 2.1, "harmonic_mean": 0.9}}}, "notes_on_the_results": {"notes_with_values_in_HSE06_unless_they_name_another_method": ["In C_O–F_O(+3), C has left its site.", "At the other charge's structure C_O–F_O(+3) has a lower electronic state than the one whose values are given: by 0.10 eV in HSE06 (net spin 0 μB), 0.24 eV in DD-r²SCAN (net spin 0 μB), 0.15 eV in HISS (net spin 0 μB) and 0.13 eV in r²SCAN (net spin 0 μB).", "In the search for starts this pair at +3 and +2 lay above its separated parts at every Fermi level, so there it isn't bound, and would last only while they can't move.", "In HSE06 and HISS the range of the electron's barrier includes an extension from a point at which two orbitals seem to mix, which tends to be too high.", "In HSE06 and HISS the carrier changes its orbital on the defect between the minima. The curves keep to one orbital, so barriers beyond that change are less sure."]}, "run_times": ["HSE06 relaxation and search for lower electronic states in our DFT code, 3 runs (190 atoms): 18 to 32 s each on one H100.", "HSE06 in our DFT code: both charges' relaxations, the points of both curves, and the searches for lower electronic states (190 atoms): 150 s on one H100.", "HSE06 relaxation of the perfect supercell, and band edges in the primitive cell, in our DFT code (190 atoms): 22 s on one H200.", "HSE06 electron–phonon couplings with the band edges in our DFT code (190 atoms): 111 s on one H100.", "DD-r²SCAN in our DFT code: both charges' relaxations, the points of both curves, and the searches for lower electronic states (190 atoms): 226 s on one H100.", "DD-r²SCAN relaxation of the perfect supercell, and band edges in the primitive cell, in our DFT code (190 atoms): 15 s on one H100.", "HISS in our DFT code: both charges' relaxations, the points of both curves, and the searches for lower electronic states (190 atoms): 255 s on one H100.", "HISS relaxation of the perfect supercell, and band edges in the primitive cell, in our DFT code (190 atoms): 28 s on one H200.", "r²SCAN in our DFT code: both charges' relaxations, the points of both curves, and the searches for lower electronic states (190 atoms): 869 s on 32 vCPUs (AMD EPYC 9755).", "r²SCAN relaxation of the perfect supercell, and band edges in the primitive cell, in our DFT code (190 atoms): 20 s on 32 vCPUs (Intel Xeon)."]}